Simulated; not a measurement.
{"material": "Os(0001) on B-ended Ta₂B(001) (CuAl₂ structure)", "family": "metal films on borides", "design": {"metal": "Os(0001)", "substrate": "Ta2B(001):B"}, "interface": "Os(0001) on B-ended Ta₂B(001) (CuAl₂ structure)", "metal_structure": "hcp", "model": "A clean film on a clean face, at 0 K. It is strained to a common cell with at least six of its atoms to a layer, and never to a smaller one or a multiple of that, even where the two lattices match, so it usually meets the face at many different sites. The work of adhesion is the work to part them, or twice the metal's surface energy if that is less. The contact angle follows from it by the Young–Dupré equation.", "method": "r²SCAN+rVV10 with PAW at 450 eV, in the DFT code. The learned potential PET-MAD searched for the face's reconstruction and the film's placing, and DFT relaxed the lowest that it found, with the ceramic's lower half held and the film's outer layers rigid. There is no dipole correction. Each material's crystal and surface energy, and an insulator's band edges, were calculated once beforehand, and aren't among this design's timed runs.", "check_against_measurements": {"summary": "The work of adhesion was compared with published wetting, mostly read at second hand (Samsonov 1973, Passerone 2006 and 2007, and others). Nearly all is of liquid drops, whose works were divided by 0.78, the median ratio of the liquids' measured tensions to the calculated surface energies. On 18 pairs, changes were 1.21 J/m² off, against 1.36 for predicting none. All 18 were calculated to wet fully, though 13 were measured at over 90°, perhaps on oxidised faces. Each value is then twice the metal's surface energy, whatever the substrate. With one disputed pair, Cu on TiB₂, the method is no better than predicting no change. The height is unchecked. Those pairs are all on TiB₂, ZrB₂ and HfB₂, so the other borides are unchecked, as are films of Sb, Bi and compounds.", "properties": {"work of adhesion": {"bar": "missed, with an error in a change of 1.21 J/m² where at most 0.45 was allowed, and 55% of signs right where 80% were needed", "least_change_taken_as_resolved": "1.3 J/m²"}}}, "warnings": ["This face's ending names its highest atoms, or an ionic crystal's highest cation, which needn't make up its whole outer plane."], "work_of_adhesion_J_per_m2": 5.68, "work_to_part_J_per_m2": 5.68, "work_to_part_before_sides_relax_J_per_m2": 6.31, "work_to_part_by_PET_MAD_J_per_m2": 4.87, "given_back_as_sides_relax_J_per_m2": {"film": 0.28, "ceramic": 0.35}, "contact_angle_degrees": 56, "metal_surface_energy_J_per_m2": 3.64, "ceramic_surface_energy_mean_of_both_faces_J_per_m2": 3.34, "first_layer_above_highest_ceramic_atom_angstrom": 1.51, "first_layer_to_nearest_ceramic_atom": {"Os–Ta": {"least_angstrom": 2.6, "mean_angstrom": 2.72, "film_atoms": 15, "film_atoms_near_the_least": 14, "near_means_within_angstrom": 0.35}, "Os–B": {"least_angstrom": 2.0, "mean_angstrom": 2.23, "film_atoms": 15, "film_atoms_near_the_least": 12, "near_means_within_angstrom": 0.35}}, "in_the_top_angstrom_of_a_cell_of_the_bare_face": "2 B and 4 Ta", "area_angstrom2": 100.1, "film_principal_strains": [0.0362, -0.0029], "angle_as_laid_between_film_shortest_in_plane_bond_and_face_shortest_repeat_degrees": 15.9, "k_mesh": [3, 2, 1], "crystals": ["Ta₂B is indexed in I4/mcm, with a = 5.775 Å, c = 4.853 Å, as DFT relaxed it. It started from the Crystallography Open Database's entry 1511330, which PET-MAD relaxed first."], "structure_relaxed_by_PET_MAD": {"cell_angstrom": [[5.775, 5.775, 0.0], [-11.55, 5.775, 0.0], [0.0, 0.0, 27.202]], "elements": ["Ta", "Ta", "Ta", "Ta", "Ta", "Ta", "Ta", "Ta", "Ta", "Ta", "Ta", "Ta", "B", "B", "B", "B", "B", "B", "Ta", "Ta", "Ta", "Ta", "Ta", "Ta", "Ta", "Ta", "Ta", "Ta", "Ta", "Ta", "B", "B", "B", "B", "B", "B", "Ta", "Ta", "Ta", "Ta", "Ta", "Ta", "Ta", "Ta", "Ta", "Ta", "Ta", "Ta", "B", "B", "B", "B", "B", "B", "Ta", "Ta", "Ta", "Ta", "Ta", "Ta", "Ta", "Ta", "Ta", "Ta", "Ta", "Ta", "B", "B", "B", "B", "B", "B", "Os", "Os", "Os", "Os", "Os", "Os", "Os", "Os", "Os", "Os", "Os", "Os", "Os", "Os", "Os", "Os", "Os", "Os", "Os", "Os", "Os", "Os", "Os", "Os", "Os", "Os", "Os", "Os", "Os", "Os", "Os", "Os", "Os", "Os", "Os", "Os", "Os", "Os", "Os", "Os", "Os", "Os", "Os", "Os", "Os", "Os", "Os", "Os", "Os", "Os", "Os", "Os", "Os", "Os", "Os", "Os", "Os", "Os", "Os", "Os"], "positions_angstrom": [[-0.946, 7.709, 5.5], [-6.721, 7.709, 5.5], [-0.946, 1.934, 5.5], [-4.828, 9.617, 5.5], [0.947, 3.842, 5.5], [-4.828, 3.842, 5.5], [-3.841, 6.723, 5.5], [-9.616, 6.723, 5.5], [1.934, 6.723, 5.5], [-7.709, 4.83, 5.501], [3.841, 4.83, 5.501], [-1.934, 4.83, 5.501], [-2.887, 8.663, 6.632], [2.888, 2.888, 6.632], [-2.887, 2.888, 6.632], [-5.775, 5.776, 6.638], [0.0, 0.001, 6.638], [0.0, 5.776, 6.638], [-3.855, 10.583, 7.89], [1.92, 4.808, 7.89], [-3.855, 4.808, 7.89], [-6.743, 3.856, 7.889], [-6.743, 9.631, 7.889], [-0.968, 3.856, 7.889], [-1.92, 6.743, 7.889], [-7.695, 6.743, 7.889], [-1.92, 0.968, 7.889], [-4.807, 7.696, 7.89], [0.968, 1.92, 7.89], [0.968, 7.696, 7.89], [-5.775, 5.775, 9.082], [0.0, 0.0, 9.082], [-0.0, 5.775, 9.082], [-2.888, 8.663, 9.082], [2.888, 2.888, 9.082], [-2.888, 2.888, 9.082], [-0.964, 7.684, 10.376], [-6.694, 7.695, 10.309], [-0.998, 1.916, 10.352], [-4.778, 9.635, 10.353], [0.919, 3.859, 10.311], [-4.812, 3.872, 10.381], [-3.828, 6.766, 10.371], [-9.659, 6.714, 10.325], [1.892, 6.739, 10.354], [-7.665, 4.814, 10.354], [3.879, 4.839, 10.325], [-1.953, 4.792, 10.363], [-2.814, 8.702, 11.724], [-8.667, 8.664, 11.421], [-2.956, 2.852, 11.706], [-5.742, 5.852, 11.699], [-0.002, -0.003, 11.687], [-0.034, 5.703, 11.694], [-3.803, 10.663, 12.779], [1.902, 4.727, 12.732], [-3.886, 4.829, 12.888], [-6.701, 3.955, 12.838], [-6.727, 9.604, 12.809], [-1.043, 3.782, 12.761], [-1.878, 6.748, 12.882], [-7.685, 6.82, 12.704], [-1.975, 0.882, 12.789], [-4.723, 7.766, 12.799], [0.943, 1.946, 12.814], [0.956, 7.576, 12.86], [-5.866, 5.974, 13.632], [0.003, 0.001, 13.522], [0.032, 5.582, 13.546], [-2.829, 8.721, 13.662], [2.889, 2.886, 13.096], [-2.915, 2.846, 13.702], [-0.511, 6.395, 15.364], [1.405, 8.355, 15.321], [-1.35, 8.959, 15.307], [-4.034, 9.718, 15.263], [-6.716, 10.688, 15.267], [-9.388, 11.487, 15.223], [3.352, 10.227, 15.213], [0.62, 10.9, 15.368], [-2.03, 11.603, 15.171], [-4.691, 12.392, 15.24], [-7.398, 13.392, 15.241], [-3.267, 7.061, 15.209], [-0.196, 13.562, 15.172], [-2.843, 14.453, 15.106], [-5.505, 15.34, 15.147], [1.045, 6.749, 17.419], [2.978, 8.674, 17.406], [0.226, 9.403, 17.448], [-2.474, 10.169, 17.39], [-5.15, 10.944, 17.402], [-7.846, 11.779, 17.378], [4.888, 10.574, 17.397], [2.186, 11.338, 17.418], [-0.551, 12.107, 17.402], [-3.186, 12.874, 17.35], [-5.86, 13.679, 17.362], [-1.724, 7.484, 17.444], [-4.41, 8.226, 17.398], [-7.08, 9.03, 17.354], [-3.966, 15.604, 17.346], [-0.53, 6.346, 19.547], [1.396, 8.271, 19.547], [-1.3, 9.041, 19.547], [-3.995, 9.811, 19.547], [-6.69, 10.581, 19.547], [-9.385, 11.351, 19.547], [3.32, 10.196, 19.547], [0.625, 10.966, 19.547], [-2.07, 11.736, 19.547], [-4.765, 12.506, 19.547], [-7.46, 13.276, 19.547], [-3.225, 7.116, 19.547], [-0.145, 13.661, 19.547], [-2.84, 14.431, 19.547], [-5.535, 15.201, 19.547], [1.01, 6.731, 21.702], [2.936, 8.656, 21.702], [0.24, 9.426, 21.702], [-2.455, 10.196, 21.702], [-5.15, 10.966, 21.702], [-7.845, 11.736, 21.702], [4.861, 10.581, 21.702], [2.166, 11.351, 21.702], [-0.53, 12.121, 21.702], [-3.225, 12.891, 21.702], [-5.92, 13.661, 21.702], [-1.685, 7.501, 21.702], [-4.38, 8.271, 21.702], [-7.075, 9.041, 21.702], [-3.995, 15.586, 21.702]]}, "structure_relaxed_by_DFT": {"cell_angstrom": [[5.775, 5.775, 0.0], [-11.55, 5.775, 0.0], [0.0, 0.0, 27.202]], "elements": ["Ta", "Ta", "Ta", "Ta", "Ta", "Ta", "Ta", "Ta", "Ta", "Ta", "Ta", "Ta", "B", "B", "B", "B", "B", "B", "Ta", "Ta", "Ta", "Ta", "Ta", "Ta", "Ta", "Ta", "Ta", "Ta", "Ta", "Ta", "B", "B", "B", "B", "B", "B", "Ta", "Ta", "Ta", "Ta", "Ta", "Ta", "Ta", "Ta", "Ta", "Ta", "Ta", "Ta", "B", "B", "B", "B", "B", "B", "Ta", "Ta", "Ta", "Ta", "Ta", "Ta", "Ta", "Ta", "Ta", "Ta", "Ta", "Ta", "B", "B", "B", "B", "B", "B", "Os", "Os", "Os", "Os", "Os", "Os", "Os", "Os", "Os", "Os", "Os", "Os", "Os", "Os", "Os", "Os", "Os", "Os", "Os", "Os", "Os", "Os", "Os", "Os", "Os", "Os", "Os", "Os", "Os", "Os", "Os", "Os", "Os", "Os", "Os", "Os", "Os", "Os", "Os", "Os", "Os", "Os", "Os", "Os", "Os", "Os", "Os", "Os", "Os", "Os", "Os", "Os", "Os", "Os", "Os", "Os", "Os", "Os", "Os", "Os"], "positions_angstrom": [[-0.946, 7.709, 5.5], [-6.721, 7.709, 5.5], [-0.946, 1.934, 5.5], [-4.828, 9.617, 5.5], [0.947, 3.842, 5.5], [-4.828, 3.842, 5.5], [-3.841, 6.723, 5.5], [-9.616, 6.723, 5.5], [1.934, 6.723, 5.5], [-7.709, 4.83, 5.501], [3.841, 4.83, 5.501], [-1.934, 4.83, 5.501], [-2.887, 8.663, 6.632], [2.888, 2.888, 6.632], [-2.887, 2.888, 6.632], [-5.775, 5.776, 6.638], [0.0, 0.001, 6.638], [0.0, 5.776, 6.638], [-3.855, 10.583, 7.89], [1.92, 4.808, 7.89], [-3.855, 4.808, 7.89], [-6.743, 3.856, 7.889], [-6.743, 9.631, 7.889], [-0.968, 3.856, 7.889], [-1.92, 6.743, 7.889], [-7.695, 6.743, 7.889], [-1.92, 0.968, 7.889], [-4.807, 7.696, 7.89], [0.968, 1.92, 7.89], [0.968, 7.696, 7.89], [-5.775, 5.775, 9.082], [0.0, 0.0, 9.082], [0.0, 5.775, 9.082], [-2.888, 8.663, 9.082], [2.888, 2.888, 9.082], [-2.888, 2.888, 9.082], [-0.958, 7.689, 10.358], [-6.692, 7.698, 10.286], [-0.994, 1.917, 10.326], [-4.778, 9.632, 10.325], [0.921, 3.853, 10.289], [-4.808, 3.864, 10.361], [-3.825, 6.754, 10.341], [-9.653, 6.71, 10.303], [1.898, 6.738, 10.332], [-7.667, 4.81, 10.328], [3.882, 4.841, 10.302], [-1.949, 4.796, 10.343], [-2.803, 8.684, 11.71], [-8.665, 8.664, 11.372], [-2.957, 2.868, 11.705], [-5.748, 5.855, 11.65], [-0.001, -0.003, 11.666], [-0.016, 5.695, 11.658], [-3.802, 10.647, 12.749], [1.929, 4.731, 12.681], [-3.895, 4.833, 12.871], [-6.704, 3.962, 12.819], [-6.724, 9.596, 12.793], [-1.028, 3.795, 12.762], [-1.866, 6.729, 12.863], [-7.701, 6.808, 12.658], [-1.965, 0.9, 12.762], [-4.741, 7.755, 12.766], [0.942, 1.94, 12.796], [0.96, 7.579, 12.821], [-5.91, 6.0, 13.651], [0.009, -0.015, 13.538], [0.107, 5.571, 13.583], [-2.843, 8.694, 13.665], [2.888, 2.878, 13.086], [-2.914, 2.866, 13.698], [-0.549, 6.398, 15.331], [1.374, 8.361, 15.274], [-1.37, 8.966, 15.265], [-4.073, 9.729, 15.202], [-6.743, 10.693, 15.246], [-9.44, 11.493, 15.143], [3.318, 10.223, 15.201], [0.611, 10.915, 15.339], [-2.053, 11.62, 15.118], [-4.75, 12.424, 15.241], [-7.42, 13.384, 15.208], [-3.26, 7.079, 15.184], [-0.201, 13.564, 15.137], [-2.873, 14.442, 15.084], [-5.526, 15.321, 15.139], [1.016, 6.751, 17.385], [2.952, 8.665, 17.382], [0.205, 9.407, 17.406], [-2.495, 10.177, 17.35], [-5.168, 10.944, 17.373], [-7.876, 11.775, 17.341], [4.854, 10.577, 17.369], [2.172, 11.344, 17.384], [-0.579, 12.114, 17.37], [-3.207, 12.879, 17.321], [-5.893, 13.679, 17.345], [-1.741, 7.496, 17.415], [-4.436, 8.239, 17.359], [-7.102, 9.032, 17.337], [-3.982, 15.61, 17.324], [-0.552, 6.352, 19.473], [1.373, 8.277, 19.473], [-1.322, 9.047, 19.473], [-4.017, 9.817, 19.473], [-6.712, 10.587, 19.473], [-9.407, 11.357, 19.473], [3.298, 10.202, 19.473], [0.603, 10.972, 19.473], [-2.092, 11.742, 19.473], [-4.787, 12.512, 19.473], [-7.482, 13.282, 19.473], [-3.247, 7.122, 19.473], [-0.167, 13.667, 19.473], [-2.862, 14.437, 19.473], [-5.557, 15.207, 19.473], [0.988, 6.737, 21.628], [2.913, 8.662, 21.628], [0.218, 9.432, 21.628], [-2.477, 10.202, 21.628], [-5.172, 10.972, 21.628], [-7.867, 11.742, 21.628], [4.838, 10.587, 21.628], [2.143, 11.357, 21.628], [-0.552, 12.127, 21.628], [-3.247, 12.897, 21.628], [-5.942, 13.667, 21.628], [-1.707, 7.507, 21.628], [-4.402, 8.277, 21.628], [-7.097, 9.047, 21.628], [-4.017, 15.592, 21.628]]}, "notes_on_the_results": {"warnings": ["The ceramic's top, from which the height is taken, is at its highest B, and 0.31 Å above the bare face's. Of the atoms in its outer 1 Å, 5 of 6 B have risen by 0.15 to 0.31 Å, 2 of 12 Ta have risen by 0.13 to 0.14 Å and 1 of 6 B has sunk by 0.30 Å. The rest have kept their heights within 0.1 Å."]}, "run_times": ["search of a film's placings with PET-MAD (132 atoms): 98 s on 16 vCPUs (AMD EPYC).", "r²SCAN+rVV10 relaxation of a slab, 5 runs (60 to 132 atoms): 70 to 352 s each on 16 vCPUs (AMD EPYC, Intel Xeon)."]}